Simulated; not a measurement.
{"series": "AlN with n As on anion sites, in a cell of 48 formula units, stress-free", "what_changes": "the number n", "about": "These values are gathered from the members' own records, and the series may have further members that aren't given here. A pair of members is compared in the methods that have both. The methods disagree on it if two put it in opposite orders, each by more than any stated margin, and it's otherwise too close to tell if one is within that margin. Signs are counted likewise. A percentage is null where the mean size is within the margin. Agreement between methods doesn't show that they're right.", "quantities": [{"quantity": "the rock salt phase's energy over the wurtzite phase's, in meV per formula unit", "methods_and_checks": ["DFT, from structures that the learned potential PET-MAD proposed. Each semilocal functional has its own relaxations, and any other method is a single point on those of r²SCAN+rVV10. Rock salt's cations are always quasi-random. The nearest checks against measurements follow, for r²SCAN+rVV10. The dopant's share past which rock salt is lower than wurtzite, against where it first appears in films: 33% off on 4 values (mark 25%). This missed our marks. It's 49% against 35 to 40% in AlScN, 37% against 58% in ZnMgO, and 19% against 30% in AlCrN."], "members": [{"member": "n = 0 (Al48N48)", "r²SCAN+rVV10": 300.9, "r²SCAN": 342.2, "PBEsol": 208.7, "LDA": 194.0, "HSE06": 290.4, "RPA@r²SCAN": 313.4}, {"member": "n = 1 (Al48N47As)", "r²SCAN+rVV10": 366.1, "r²SCAN": 406.9, "PBEsol": 269.2, "LDA": 257.4, "HSE06": 356.8}, {"member": "n = 2 (Al48N46As2)", "r²SCAN+rVV10": 430.9, "r²SCAN": 470.8, "PBEsol": 329.5, "LDA": 320.5, "HSE06": 421.9}, {"member": "n = 4 (Al48N44As4)", "r²SCAN+rVV10": 465.1, "r²SCAN": 497.6, "PBEsol": 367.1, "LDA": 363.7, "HSE06": 454.6}], "agreement": {"margin": 2.0, "all methods": {"on_each_member's_sign": {"agree": 4, "disagree": 0}, "on_each_pair's_order": {"agree": 6, "disagree": 0}}, "r²SCAN against r²SCAN+rVV10": {"on_each_member's_sign": {"agree": 4, "disagree": 0}, "on_each_pair's_order": {"agree": 6, "disagree": 0}, "mean_difference": 38.6, "mean_absolute_difference_as_percent_of_the_mean_size": 9.9, "mean_absolute_difference_in_changes_between_members_as_percent_of_their_mean_size": 4.9}, "PBEsol against r²SCAN+rVV10": {"on_each_member's_sign": {"agree": 4, "disagree": 0}, "on_each_pair's_order": {"agree": 6, "disagree": 0}, "mean_difference": -97.1, "mean_absolute_difference_as_percent_of_the_mean_size": 24.9, "mean_absolute_difference_in_changes_between_members_as_percent_of_their_mean_size": 5.1}, "LDA against r²SCAN+rVV10": {"on_each_member's_sign": {"agree": 4, "disagree": 0}, "on_each_pair's_order": {"agree": 6, "disagree": 0}, "mean_difference": -107.0, "mean_absolute_difference_as_percent_of_the_mean_size": 27.3, "mean_absolute_difference_in_changes_between_members_as_percent_of_their_mean_size": 5.2}, "HSE06 against r²SCAN+rVV10": {"on_each_member's_sign": {"agree": 4, "disagree": 0}, "on_each_pair's_order": {"agree": 6, "disagree": 0}, "mean_difference": -9.83, "mean_absolute_difference_as_percent_of_the_mean_size": 2.5, "mean_absolute_difference_in_changes_between_members_as_percent_of_their_mean_size": 1.0}}}, {"quantity": "the wurtzite phase's gap, in eV", "methods_and_checks": ["DFT, from structures that the learned potential PET-MAD proposed. Each semilocal functional has its own relaxations, and any other method is a single point on those of r²SCAN+rVV10. The gap counts a defect's level. The nearest checks against measurements follow. The HSE06 gap, against AlScN, AlBN, AlYN and ZnMgO films: 12% off on 13 values (mark 10%); the changes are 39% off; 7 of 8 go the right way. This missed our marks."], "members": [{"member": "n = 0 (Al48N48)", "r²SCAN+rVV10": 4.89, "r²SCAN": 4.9, "PBEsol": 4.11, "LDA": 4.42, "HSE06": 5.63, "G₀W₀@r²SCAN": 6.42}, {"member": "n = 1 (Al48N47As)", "r²SCAN+rVV10": 3.77, "r²SCAN": 3.79, "PBEsol": 3.05, "LDA": 3.28, "HSE06": 4.38}, {"member": "n = 2 (Al48N46As2)", "r²SCAN+rVV10": 3.79, "r²SCAN": 3.8, "PBEsol": 3.06, "LDA": 3.3, "HSE06": 4.38}, {"member": "n = 4 (Al48N44As4)", "r²SCAN+rVV10": 3.67, "r²SCAN": 3.68, "PBEsol": 2.94, "LDA": 3.17, "HSE06": 4.24}], "agreement": {"margin": 0.03, "all methods": {"on_each_member's_sign": {"agree": 4, "disagree": 0}, "on_each_pair's_order": {"agree": 5, "disagree": 0, "too_close_to_tell": 1}}, "r²SCAN against r²SCAN+rVV10": {"on_each_member's_sign": {"agree": 4, "disagree": 0}, "on_each_pair's_order": {"agree": 5, "disagree": 0, "too_close_to_tell": 1}, "mean_difference": 0.0125, "mean_absolute_difference_as_percent_of_the_mean_size": 0.3, "mean_absolute_difference_in_changes_between_members_as_percent_of_their_mean_size": 0.8}, "PBEsol against r²SCAN+rVV10": {"on_each_member's_sign": {"agree": 4, "disagree": 0}, "on_each_pair's_order": {"agree": 5, "disagree": 0, "too_close_to_tell": 1}, "mean_difference": -0.74, "mean_absolute_difference_as_percent_of_the_mean_size": 18.4, "mean_absolute_difference_in_changes_between_members_as_percent_of_their_mean_size": 4.9}, "LDA against r²SCAN+rVV10": {"on_each_member's_sign": {"agree": 4, "disagree": 0}, "on_each_pair's_order": {"agree": 5, "disagree": 0, "too_close_to_tell": 1}, "mean_difference": -0.488, "mean_absolute_difference_as_percent_of_the_mean_size": 12.1, "mean_absolute_difference_in_changes_between_members_as_percent_of_their_mean_size": 2.4}, "HSE06 against r²SCAN+rVV10": {"on_each_member's_sign": {"agree": 4, "disagree": 0}, "on_each_pair's_order": {"agree": 5, "disagree": 0, "too_close_to_tell": 1}, "mean_difference": 0.628, "mean_absolute_difference_as_percent_of_the_mean_size": 15.6, "mean_absolute_difference_in_changes_between_members_as_percent_of_their_mean_size": 14.4}}}, {"quantity": "the barrier to uniform reversal by the layered hexagonal structure, in meV per formula unit", "methods_and_checks": ["DFT, from structures that the learned potential PET-MAD proposed. Each semilocal functional has its own relaxations, and any other method is a single point on those of r²SCAN+rVV10. A barrier is its top over the starting state, so it leaves out the larger climb from any lower structure on the way. Barriers have no measured values. The nearest checks against measurements follow, for r²SCAN+rVV10. The steepest slope of a uniform reversal's energy against its polarisation, in stress-free cells, against alloy films' coercive fields: 4.0 times as large on 9 values (mark 50%). This missed our marks. In clamped AlScN it's 6 times. Films switch by nuclei and moving walls. That slope's relative changes, against those of coercive fields: the changes are 39% off; 12 of 14 go the right way. This met our marks."], "members": [{"member": "n = 0 (Al48N48)", "r²SCAN+rVV10": 226.2, "r²SCAN": 234.8, "PBEsol": 194.5, "LDA": 194.1, "HSE06": 223.6, "RPA@r²SCAN": 243.0}, {"member": "n = 1 (Al48N47As)", "r²SCAN+rVV10": 249.8, "r²SCAN": 259.2, "PBEsol": 216.6, "LDA": 215.9, "HSE06": 248.8}, {"member": "n = 2 (Al48N46As2)", "r²SCAN+rVV10": 299.3, "r²SCAN": 307.4, "PBEsol": 262.5, "LDA": 263.8, "HSE06": 296.9}, {"member": "n = 4 (Al48N44As4)", "r²SCAN+rVV10": 363.4, "r²SCAN": 370.6, "PBEsol": 322.6, "LDA": 326.0, "HSE06": 361.3}], "agreement": {"margin": 2.0, "all methods": {"on_each_member's_sign": {"agree": 4, "disagree": 0}, "on_each_pair's_order": {"agree": 6, "disagree": 0}}, "r²SCAN against r²SCAN+rVV10": {"on_each_member's_sign": {"agree": 4, "disagree": 0}, "on_each_pair's_order": {"agree": 6, "disagree": 0}, "mean_difference": 8.33, "mean_absolute_difference_as_percent_of_the_mean_size": 2.9, "mean_absolute_difference_in_changes_between_members_as_percent_of_their_mean_size": 1.5}, "PBEsol against r²SCAN+rVV10": {"on_each_member's_sign": {"agree": 4, "disagree": 0}, "on_each_pair's_order": {"agree": 6, "disagree": 0}, "mean_difference": -35.6, "mean_absolute_difference_as_percent_of_the_mean_size": 12.5, "mean_absolute_difference_in_changes_between_members_as_percent_of_their_mean_size": 6.7}, "LDA against r²SCAN+rVV10": {"on_each_member's_sign": {"agree": 4, "disagree": 0}, "on_each_pair's_order": {"agree": 6, "disagree": 0}, "mean_difference": -34.7, "mean_absolute_difference_as_percent_of_the_mean_size": 12.2, "mean_absolute_difference_in_changes_between_members_as_percent_of_their_mean_size": 3.8}, "HSE06 against r²SCAN+rVV10": {"on_each_member's_sign": {"agree": 4, "disagree": 0}, "on_each_pair's_order": {"agree": 6, "disagree": 0}, "mean_difference": -2.02, "mean_absolute_difference_as_percent_of_the_mean_size": 0.7, "mean_absolute_difference_in_changes_between_members_as_percent_of_their_mean_size": 1.1}}}, {"quantity": "the barrier on the lowest free path found, in meV per formula unit", "methods_and_checks": ["DFT, from structures that the learned potential PET-MAD proposed. Each semilocal functional has its own relaxations, and any other method is a single point on those of r²SCAN+rVV10. A barrier is its top over the starting state, so it leaves out the larger climb from any lower structure on the way. On a free path the rows of atoms needn't reverse in step, so its barrier depends on the cell's size. The main method is r²SCAN+rVV10. The other methods have only the saddle that is highest in the main one. Barriers have no measured values. The nearest checks against measurements follow, for r²SCAN+rVV10. The steepest slope of a uniform reversal's energy against its polarisation, in stress-free cells, against alloy films' coercive fields: 4.0 times as large on 9 values (mark 50%). This missed our marks. In clamped AlScN it's 6 times. Films switch by nuclei and moving walls. That slope's relative changes, against those of coercive fields: the changes are 39% off; 12 of 14 go the right way. This met our marks."], "members": [{"member": "n = 0 (Al48N48)", "r²SCAN+rVV10": 95.0, "r²SCAN": 91.4, "PBEsol": 92.5, "LDA": 96.0, "HSE06": 92.0}, {"member": "n = 1 (Al48N47As)", "r²SCAN+rVV10": 88.3, "r²SCAN": 84.8, "PBEsol": 86.6, "LDA": 89.8, "HSE06": 85.8}, {"member": "n = 2 (Al48N46As2)", "r²SCAN+rVV10": 94.7, "r²SCAN": 91.8, "PBEsol": 91.9, "LDA": 94.9, "HSE06": 92.8}, {"member": "n = 4 (Al48N44As4)", "r²SCAN+rVV10": 84.0, "r²SCAN": 80.8, "PBEsol": 82.5, "LDA": 85.4, "HSE06": 81.7}], "agreement": {"margin": 2.0, "all methods": {"on_each_member's_sign": {"agree": 4, "disagree": 0}, "on_each_pair's_order": {"agree": 5, "disagree": 0, "too_close_to_tell": 1}}, "r²SCAN against r²SCAN+rVV10": {"on_each_member's_sign": {"agree": 4, "disagree": 0}, "on_each_pair's_order": {"agree": 5, "disagree": 0, "too_close_to_tell": 1}, "mean_difference": -3.3, "mean_absolute_difference_as_percent_of_the_mean_size": 3.6, "mean_absolute_difference_in_changes_between_members_as_percent_of_their_mean_size": 6.1}, "PBEsol against r²SCAN+rVV10": {"on_each_member's_sign": {"agree": 4, "disagree": 0}, "on_each_pair's_order": {"agree": 5, "disagree": 0, "too_close_to_tell": 1}, "mean_difference": -2.12, "mean_absolute_difference_as_percent_of_the_mean_size": 2.3, "mean_absolute_difference_in_changes_between_members_as_percent_of_their_mean_size": 11.9}, "LDA against r²SCAN+rVV10": {"on_each_member's_sign": {"agree": 4, "disagree": 0}, "on_each_pair's_order": {"agree": 5, "disagree": 0, "too_close_to_tell": 1}, "mean_difference": 1.03, "mean_absolute_difference_as_percent_of_the_mean_size": 1.1, "mean_absolute_difference_in_changes_between_members_as_percent_of_their_mean_size": 10.9}, "HSE06 against r²SCAN+rVV10": {"on_each_member's_sign": {"agree": 4, "disagree": 0}, "on_each_pair's_order": {"agree": 5, "disagree": 0, "too_close_to_tell": 1}, "mean_difference": -2.43, "mean_absolute_difference_as_percent_of_the_mean_size": 2.7, "mean_absolute_difference_in_changes_between_members_as_percent_of_their_mean_size": 8.9}}}, {"quantity": "the polarisation that reverses by the layered hexagonal structure, in μC/cm²", "methods_and_checks": ["DFT, from structures that the learned potential PET-MAD proposed. Each semilocal functional has its own relaxations, and any other method is a single point on those of r²SCAN+rVV10. The nearest checks against measurements follow, for r²SCAN+rVV10. The polarisation, against the remanent one of AlScN, AlBN, AlYN, AlGdN, GaScN and ZnMgO films: 7% off on 15 values (mark 10%); the changes are 37% off; 6 of 6 go the right way. This met our marks."], "members": [{"member": "n = 0 (Al48N48)", "r²SCAN+rVV10": 135.0, "r²SCAN": 134.7, "PBEsol": 133.8, "LDA": 136.0}, {"member": "n = 1 (Al48N47As)", "r²SCAN+rVV10": 133.1, "r²SCAN": 132.8, "PBEsol": 131.9, "LDA": 134.1}, {"member": "n = 2 (Al48N46As2)", "r²SCAN+rVV10": 129.9, "r²SCAN": 129.6, "PBEsol": 128.9, "LDA": 130.9}, {"member": "n = 4 (Al48N44As4)", "r²SCAN+rVV10": 125.5, "r²SCAN": 125.3, "PBEsol": 124.6, "LDA": 126.6}], "agreement": {"margin": 0.3, "all methods": {"on_each_member's_sign": {"agree": 4, "disagree": 0}, "on_each_pair's_order": {"agree": 6, "disagree": 0}}, "r²SCAN against r²SCAN+rVV10": {"on_each_member's_sign": {"agree": 4, "disagree": 0}, "on_each_pair's_order": {"agree": 6, "disagree": 0}, "mean_difference": -0.275, "mean_absolute_difference_as_percent_of_the_mean_size": 0.2, "mean_absolute_difference_in_changes_between_members_as_percent_of_their_mean_size": 0.9}, "PBEsol against r²SCAN+rVV10": {"on_each_member's_sign": {"agree": 4, "disagree": 0}, "on_each_pair's_order": {"agree": 6, "disagree": 0}, "mean_difference": -1.07, "mean_absolute_difference_as_percent_of_the_mean_size": 0.8, "mean_absolute_difference_in_changes_between_members_as_percent_of_their_mean_size": 3.5}, "LDA against r²SCAN+rVV10": {"on_each_member's_sign": {"agree": 4, "disagree": 0}, "on_each_pair's_order": {"agree": 6, "disagree": 0}, "mean_difference": 1.02, "mean_absolute_difference_as_percent_of_the_mean_size": 0.8, "mean_absolute_difference_in_changes_between_members_as_percent_of_their_mean_size": 0.9}}}]}